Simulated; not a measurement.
{"formula": "AgAu3Ga2", "space_group": "C2/c", "property": "Mössbauer parameters", "of": {"nucleus": "197Au"}, "method": {"name": "r²SCAN", "program": "dft", "known_error": "Those of linear gold(I) were 11 to 38% too small, and those of square-planar gold(III) up to 1.9 mm/s off, most of all where the measured one is near zero."}, "notes": ["Spin–orbit coupling is left out, which can move the gradients at and beside Au. In our tests it moved some heavy elements' by next to nothing, and Bi's in Bi₂Se₃ by over half.", "Where the asymmetry is near 1, the signs and Vzz's axis say little.", "The line was fitted to shifts from −1.47 to +2.45 mm/s, so one outside that range may be further off."], "caution": "Some of these results are doubtful; see the notes after them.", "structure": {"cell": {"a": 9.466, "b": 10.201, "c": 5.039, "beta": 118.13}, "sites": [["Ag", "4e", 0, 0.071, 0.25], ["Au", "4e", 0, 0.7877, 0.25], ["Au", "8f", 0.1727, 0.4257, 0.663], ["Ga", "8f", 0.219, 0.3257, 0.2338]], "relaxed_in": "r²SCAN", "starting_structure": "a calculated one from the Alexandria database"}, "values": {"sites": {"Au1": {"isomer_shift_mm_per_s": null, "quadrupole_splitting_mm_per_s": -1.05, "Vzz_1e21_V_per_m2": -8.93, "asymmetry": 0.81, "Vzz_axis": "at 84° to its shortest bond (to Ga)"}, "Au2": {"isomer_shift_mm_per_s": null, "quadrupole_splitting_mm_per_s": 1.6, "Vzz_1e21_V_per_m2": 15.1, "asymmetry": 0.1, "Vzz_axis": "at 84° to its shortest bond (to Ga)"}}}, "ground_state": {"method": "r²SCAN", "program": "dft", "energy_above_hull_meV_per_atom": 74, "magnetic_order": "none"}, "notes_on_the_results": {"notes": ["The parameters are for atoms at rest. Velocities are for the γ ray of 77.3 keV. The splitting has the sign of eQVzz, for the ground level's tabulated quadrupole moment Q of +547 mb (Stone, IAEA, INDC(NDS)-0833, 2021). A site's number counts its element's sites in the structure's order.", "At Au1 the isomer shift comes out as +3.42 mm/s.", "At Au1, a coarser mesh of k-points changes the quadrupole splitting by 0.06 mm/s.", "At Au2 the isomer shift comes out as +1.54 mm/s.", "By Löwdin's projections in the DFT code, Au1's d orbitals hold 9.63 electrons, and dxy + dx²−y² − (dxz + dyz)/2 − dz² is +0.02, with z along the axis of Vzz; Au2's d orbitals hold 9.66 electrons, and dxy + dx²−y² − (dxz + dyz)/2 − dz² is −0.10, with z along the axis of Vzz. These counts move charge from anions to cations, so they compare only between sites with like neighbours, and to about 0.03 electron. A positive imbalance makes Vzz more positive, but uneven p orbitals, which aren't counted, often outweigh it.", "The isomer shift is against a source in Pt, from the density at the nucleus by a straight line that is fitted to the measured shifts of 12 sites. It misses those by nearly a fifth of their range, so the shift isn't given as a value."]}, "run_times": {"this_property": ["r²SCAN single point with electric field gradients (12 atoms, 968 k-points): 35 s on 16 vCPUs (Intel Xeon).", "r²SCAN single point with electric field gradients on a coarser k-mesh as a check (12 atoms, 486 k-points): 63 s on 4 vCPUs (Intel Xeon).", "r²SCAN single point (12 atoms, 486 k-points): 34 s on 16 vCPUs (Intel Xeon).", "Together these used 23 vCPU-minutes."]}}